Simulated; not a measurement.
{"formula": "K3(B12H12)I", "space_group": "R-3m", "property": "electric field gradients and quadrupole couplings", "method": {"name": "r²SCAN", "program": "dft", "known_error": "In our tests on 74 crystals, 83 quadrupole couplings of various elements lay typically 10% from the measured ones, and within 25% four times in five, though small ones can be far off."}, "notes": ["The gradients are for atoms at rest. Vzz is the tensor's principal value of largest size. A coupling is the size of eQVzz/h, for the isotope's tabulated quadrupole moment Q (Stone, IAEA, INDC(NDS)-0833, 2021). A site's number counts its element's sites in the structure's order.", "Spin–orbit coupling is left out, which can move the gradients at and beside I. In our tests it moved some heavy elements' by next to nothing, and Bi's in Bi₂Se₃ by over half.", "Our tests had no ²H.", "The remaining notes are on the crystal's structure and ground state.", "The gap in r²SCAN is typically 20 to 30% too narrow, by our tests.", "With spin–orbit coupling a gap in r²SCAN is usually too narrow, so it needn't be nearer the real one than the gap without."], "values": {"sites": {"K": {"Vzz_1e21_V_per_m2": -1.49, "asymmetry": 0.33, "isotope": "39K", "quadrupole_coupling_size_MHz": 2.17, "highest_NQR_line_MHz": 1.1}, "B1": {"Vzz_1e21_V_per_m2": -0.77, "asymmetry": 0.02, "isotope": "11B", "quadrupole_coupling_size_MHz": 0.756, "highest_NQR_line_MHz": 0.378}, "B2": {"Vzz_1e21_V_per_m2": -0.69, "asymmetry": 0.02, "isotope": "11B", "quadrupole_coupling_size_MHz": 0.674, "highest_NQR_line_MHz": 0.337}, "H1": {"Vzz_1e21_V_per_m2": 1.98, "asymmetry": 0.05, "isotope": "2H", "quadrupole_coupling_size_MHz": 0.137, "highest_NQR_line_MHz": 0.104}, "H2": {"Vzz_1e21_V_per_m2": 1.95, "asymmetry": 0.02, "isotope": "2H", "quadrupole_coupling_size_MHz": 0.135, "highest_NQR_line_MHz": 0.102}, "I": {"Vzz_1e21_V_per_m2": -3.94, "asymmetry": 0.0, "Vzz_axis": "along c", "isotope": "127I", "quadrupole_coupling_size_MHz": 65.6, "highest_NQR_line_MHz": 19.7}}}, "structure": {"cell": {"a": 10.193, "c": 11.193}, "sites": [["K", "9d", 0.5, 0, 0.5], ["B", "18h", 0.0579, 0.9421, 0.3801], ["B", "18h", 0.0939, 0.9061, 0.5285], ["H", "18h", 0.0989, 0.9011, 0.2951], ["H", "18h", 0.1605, 0.8395, 0.55], ["I", "3a", 0, 0, 0]], "relaxed_in": "r²SCAN", "starting_structure": "a measured one from the Crystallography Open Database"}, "ground_state": {"method": "r²SCAN", "program": "dft", "energy_above_hull_meV_per_atom": 6, "magnetic_order": "none"}, "notes_on_the_results": {"notes": ["By Löwdin's projections, I's p orbital along the axis of Vzz holds 1.92 electrons, and the two across it 1.91 each on average. These counts move charge from anions to cations, so they compare only between sites with like neighbours, and to about 0.03 electron. In our tests an imbalance of under 0.2 electron followed the gradient poorly."]}, "run_times": {"this_property": ["r²SCAN single point with electric field gradients (28 atoms, 128 k-points): 18 s on 4 vCPUs (AMD EPYC).", "r²SCAN single point (28 atoms, 128 k-points): 16 s on 4 vCPUs (AMD EPYC).", "Together these used 2.3 vCPU-minutes."]}}